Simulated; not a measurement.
{"formula": "Y6BiSb2Te3", "space_group": "C2/m", "property": "plasma frequency and Fermi velocity", "method": {"name": "r²SCAN+rVV10", "program": "The DFT code and BoltzTraP2 26.3.1", "known_error": "In our tests on 28 metals, its plasma frequencies missed the measured ones by 13% in the median and were mostly too high, most of all in the magnets Fe and FeSn, at 1.7 and 2.6 times the measured."}, "notes": ["BoltzTraP2 interpolated the bands from 9182 irreducible k-points. The sums over the Fermi surface are at 300 K, without spin–orbit coupling. The plasma frequency is Drude's, unscreened. All electrons are taken to have one mean free path λ, which isn't calculated. Correlations that make electrons heavier are left out."], "values": {"plasma_frequency_eV": 4.01, "rms_fermi_velocity_1e5_m_per_s": 6.85, "resistivity_times_mean_free_path_1e-16_ohm_m2": 21.8, "lowest_plasma_frequency_eV": 3.7, "highest_plasma_frequency_eV": 4.33, "resistivity_times_mean_free_path_along_best_axis_1e-16_ohm_m2": 19.1, "resistivity_times_mean_free_path_along_worst_axis_1e-16_ohm_m2": 24.5}, "structure": {"cell": {"a": 19.05, "b": 4.371, "c": 8.749, "beta": 103.05}, "sites": [["Y", "4i", 0.1669, 0, 0.0929], ["Y", "4i", 0.1695, 0, 0.5771], ["Y", "4i", 0.4965, 0, 0.7494], ["Bi", "2a", 0, 0, 0], ["Sb", "4i", 0.3331, 0, 0.6662], ["Te", "2c", 0, 0, 0.5], ["Te", "4i", 0.3345, 0, 0.1664]], "relaxed_in": "r²SCAN+rVV10", "starting_structure": "a calculated one from the Alexandria database"}, "ground_state": {"method": "r²SCAN+rVV10", "program": "dft", "energy_above_hull_meV_per_atom": 3, "magnetic_order": "none"}, "notes_on_the_results": {"notes": ["The plasma frequency is 4.33 eV at 5° from a, 3.98 along b and 3.70 at 5° from the normal to the ab plane, with a root mean square of 4.01. On their own k-mesh, these sums have 0.39 states per eV and atom at the Fermi level.", "The resistivity times λ is 19.1 × 10⁻¹⁶ Ω m² at 2° from a, 22.4 along b and 24.5 at 2° from the normal to the ab plane, with a harmonic mean of 21.8."]}, "run_times": {"this_property": ["r²SCAN+rVV10 single point with band energies, 18 runs (12 atoms, 144 k-points): from 15 s (bands at 69 k-points) to 1.7 min (bands at 1,530 k-points) on 16 vCPUs, summing to 17 min.", "BoltzTraP2, band interpolation and Boltzmann transport, 4 runs (12 atoms, 5 bands): from 4 s (69 irreducible k-points) to 8 s (1,171 irreducible k-points) on 4 vCPUs (AMD EPYC), summing to 21 s.", "BoltzTraP2, band interpolation and Boltzmann transport, 2 runs (12 atoms, 5 bands): 27 s (3,554 irreducible k-points) and 3.3 min (9,182 irreducible k-points) on 32 vCPUs (AMD EPYC).", "Together these used 6.7 vCPU-hours."]}}